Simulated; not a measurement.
{"material": "Rh(001) on Ta-ended TaN(0001) (tungsten carbide structure)", "family": "metal films on ceramics with which they would react", "design": {"metal": "Rh(001)", "substrate": "theta-TaN(0001):Ta"}, "interface": "Rh(001) on Ta-ended TaN(0001) (tungsten carbide structure)", "metal_structure": "fcc", "model": "A clean film on a clean face, at 0 K. It is strained to a common cell with at least six of its atoms to a layer, and never to a smaller one or a multiple of that, even where the two lattices match, so it usually meets the face at many different sites. The work of adhesion is the work to part them, or twice the metal's surface energy if that is less. The contact angle follows from it by the Young–Dupré equation.", "method": "r²SCAN+rVV10 with PAW at 450 eV, in the DFT code. The learned potential PET-MAD searched for the face's reconstruction and the film's placing, and DFT relaxed the lowest that it found, with the ceramic's lower half held and the film's outer layers rigid. There is no dipole correction. Each material's crystal and surface energy, and an insulator's band edges, were calculated once beforehand, and aren't among this design's timed runs.", "check_against_measurements": {"summary": "This method failed its check. On 45 pairs that would react, changes in the work of adhesion were 1.3 J/m² from those of liquid drops, mostly read at second hand, where 0.45 was allowed and predicting none gives 0.94. Under half of the large changes had the right sign. The drops' works were divided by 0.78, for temperature. A real drop lies on the products of its reaction, while this film lies on the unreacted crystal. The angle was not scored, and the height and any barrier are unchecked.", "properties": {}}, "known_limit": "The work to part is the strained film's, while the metal's surface energy is the unstrained one. The contact angle, the cap on the work of adhesion and any interface energy therefore mix the two, and may be biased where the strain changes the film's area by over 5%, as it does in this cell. The size of that bias wasn't calculated.", "warnings": ["This face's ending names its highest atoms, or an ionic crystal's highest cation, which needn't make up its whole outer plane."], "work_of_adhesion_J_per_m2": 6.15, "work_to_part_J_per_m2": 7.03, "work_to_part_before_sides_relax_J_per_m2": 7.17, "work_to_part_by_PET_MAD_J_per_m2": 7.01, "given_back_as_sides_relax_J_per_m2": {"film": 0.1, "ceramic": 0.04}, "contact_angle_degrees": 0, "metal_surface_energy_J_per_m2": 3.08, "ceramic_surface_energy_mean_of_both_faces_J_per_m2": 4.51, "first_layer_above_highest_ceramic_atom_angstrom": 2.12, "first_layer_to_nearest_ceramic_atom": {"Rh–Ta": {"least_angstrom": 2.5, "mean_angstrom": 2.57, "film_atoms": 12, "film_atoms_near_the_least": 12, "near_means_within_angstrom": 0.35}, "Rh–N": {"least_angstrom": 3.6, "mean_angstrom": 3.72, "film_atoms": 12, "film_atoms_near_the_least": 12, "near_means_within_angstrom": 0.35}}, "in_the_top_angstrom_of_a_cell_of_the_bare_face": "1 Ta", "area_angstrom2": 81.8, "film_principal_strains": [0.0026, -0.0528], "angle_as_laid_between_film_shortest_in_plane_bond_and_face_shortest_repeat_degrees": 0.0, "k_mesh": [5, 2, 1], "crystals": ["TaN is indexed in P-6m2, with a = 2.930 Å, c = 2.880 Å, as DFT relaxed it. It started from the Crystallography Open Database's entry 1538016, which PET-MAD relaxed first."], "structure_relaxed_by_PET_MAD": {"cell_angstrom": [[4.395, -2.537, 0.0], [5.86, 15.224, 0.0], [0.0, 0.0, 25.872]], "elements": ["Ta", "Ta", "Ta", "Ta", "Ta", "Ta", "Ta", "Ta", "Ta", "Ta", "Ta", "N", "N", "N", "N", "N", "N", "N", "N", "N", "N", "N", "Ta", "Ta", "Ta", "Ta", "Ta", "Ta", "Ta", "Ta", "Ta", "Ta", "Ta", "N", "N", "N", "N", "N", "N", "N", "N", "N", "N", "N", "Ta", "Ta", "Ta", "Ta", "Ta", "Ta", "Ta", "Ta", "Ta", "Ta", "Ta", "N", "N", "N", "N", "N", "N", "N", "N", "N", "N", "N", "Rh", "Rh", "Rh", "Rh", "Rh", "Rh", "Rh", "Rh", "Rh", "Rh", "Rh", "Rh", "Rh", "Rh", "Rh", "Rh", "Rh", "Rh", "Rh", "Rh", "Rh", "Rh", "Rh", "Rh", "Rh", "Rh", "Rh", "Rh", "Rh", "Rh", "Rh", "Rh", "Rh", "Rh", "Rh", "Rh", "Rh", "Rh", "Rh", "Rh", "Rh", "Rh", "Rh", "Rh", "Rh", "Rh", "Rh", "Rh"], "positions_angstrom": [[7.334, 12.667, 12.367], [5.872, 10.115, 12.374], [8.817, 10.155, 12.414], [4.406, 7.576, 12.392], [7.363, 7.62, 12.388], [2.938, 5.051, 12.418], [5.894, 5.081, 12.373], [1.474, 2.525, 12.432], [4.414, 2.538, 12.366], [0.017, -0.001, 12.431], [2.939, -0.006, 12.363], [4.406, 11.01, 10.929], [7.338, 5.936, 10.927], [5.853, 8.437, 10.927], [5.868, 3.395, 10.928], [4.387, 5.904, 10.929], [4.395, 0.851, 10.929], [2.919, 3.379, 10.932], [8.784, 13.528, 10.929], [1.456, 0.852, 10.93], [7.318, 10.98, 10.928], [5.86, 13.544, 10.931], [7.322, 12.689, 9.486], [5.859, 10.15, 9.487], [8.79, 10.152, 9.497], [4.394, 7.611, 9.491], [7.326, 7.614, 9.49], [2.928, 5.074, 9.499], [5.86, 5.076, 9.487], [1.462, 2.54, 9.502], [4.392, 2.54, 9.486], [-0.002, 0.003, 9.502], [2.926, 0.003, 9.485], [4.395, 10.995, 8.089], [7.325, 5.92, 8.089], [5.86, 8.458, 8.089], [5.86, 3.383, 8.089], [4.395, 5.92, 8.089], [4.395, 0.846, 8.089], [2.93, 3.383, 8.089], [2.93, -1.692, 8.089], [1.465, 0.846, 8.089], [7.325, 10.995, 8.089], [5.86, 13.532, 8.089], [7.325, 12.686, 6.539], [5.86, 10.149, 6.539], [8.79, 10.149, 6.539], [4.395, 7.612, 6.539], [7.325, 7.612, 6.539], [2.93, 5.074, 6.539], [5.86, 5.074, 6.539], [1.465, 2.537, 6.539], [4.395, 2.537, 6.539], [0.0, -0.0, 6.539], [2.93, -0.0, 6.539], [4.396, 10.995, 5.5], [7.326, 5.921, 5.5], [5.861, 8.458, 5.5], [5.861, 3.384, 5.5], [4.396, 5.921, 5.5], [4.396, 0.846, 5.5], [2.931, 3.384, 5.5], [2.931, -1.691, 5.5], [1.466, 0.846, 5.5], [7.326, 10.995, 5.5], [5.861, 13.533, 5.5], [5.226, 1.72, 14.621], [6.514, 4.0, 14.598], [7.802, 6.295, 14.538], [9.159, 8.618, 14.496], [10.559, 10.995, 14.488], [11.959, 13.406, 14.487], [7.49, 0.6, 14.488], [8.855, 3.004, 14.493], [10.189, 5.356, 14.527], [7.136, 10.167, 14.589], [8.472, 12.421, 14.619], [9.785, 14.679, 14.623], [3.499, 1.254, 16.52], [4.839, 3.602, 16.534], [6.174, 5.946, 16.544], [7.521, 8.272, 16.545], [8.881, 10.579, 16.549], [10.231, 12.88, 16.548], [5.703, -0.04, 16.547], [7.022, 2.277, 16.549], [8.339, 4.607, 16.545], [9.674, 6.938, 16.544], [11.036, 9.267, 16.536], [12.4, 11.599, 16.521], [5.255, 1.782, 18.478], [6.598, 4.108, 18.478], [7.94, 6.434, 18.478], [9.283, 8.76, 18.478], [10.626, 11.085, 18.478], [11.969, 13.411, 18.478], [7.452, 0.513, 18.478], [8.795, 2.839, 18.478], [10.138, 5.165, 18.478], [7.086, 10.028, 18.478], [8.429, 12.354, 18.478], [9.772, 14.68, 18.478], [3.485, 1.253, 20.372], [4.828, 3.579, 20.372], [6.17, 5.905, 20.372], [7.513, 8.231, 20.372], [8.856, 10.557, 20.372], [10.199, 12.883, 20.372], [5.682, -0.015, 20.372], [7.025, 2.311, 20.372], [8.368, 4.636, 20.372], [9.711, 6.962, 20.372], [11.054, 9.288, 20.372], [12.396, 11.614, 20.372]]}, "structure_relaxed_by_DFT": {"cell_angstrom": [[4.395, -2.537, 0.0], [5.86, 15.224, 0.0], [0.0, 0.0, 25.872]], "elements": ["Ta", "Ta", "Ta", "Ta", "Ta", "Ta", "Ta", "Ta", "Ta", "Ta", "Ta", "N", "N", "N", "N", "N", "N", "N", "N", "N", "N", "N", "Ta", "Ta", "Ta", "Ta", "Ta", "Ta", "Ta", "Ta", "Ta", "Ta", "Ta", "N", "N", "N", "N", "N", "N", "N", "N", "N", "N", "N", "Ta", "Ta", "Ta", "Ta", "Ta", "Ta", "Ta", "Ta", "Ta", "Ta", "Ta", "N", "N", "N", "N", "N", "N", "N", "N", "N", "N", "N", "Rh", "Rh", "Rh", "Rh", "Rh", "Rh", "Rh", "Rh", "Rh", "Rh", "Rh", "Rh", "Rh", "Rh", "Rh", "Rh", "Rh", "Rh", "Rh", "Rh", "Rh", "Rh", "Rh", "Rh", "Rh", "Rh", "Rh", "Rh", "Rh", "Rh", "Rh", "Rh", "Rh", "Rh", "Rh", "Rh", "Rh", "Rh", "Rh", "Rh", "Rh", "Rh", "Rh", "Rh", "Rh", "Rh", "Rh", "Rh"], "positions_angstrom": [[7.319, 12.656, 12.348], [5.849, 10.103, 12.364], [8.825, 10.171, 12.406], [4.387, 7.563, 12.387], [7.364, 7.645, 12.384], [2.931, 5.037, 12.408], [5.893, 5.107, 12.36], [1.478, 2.518, 12.42], [4.416, 2.555, 12.346], [0.025, 0.002, 12.419], [2.936, -0.006, 12.341], [4.404, 11.012, 10.916], [7.339, 5.938, 10.917], [5.852, 8.437, 10.916], [5.871, 3.398, 10.917], [4.385, 5.906, 10.916], [4.398, 0.852, 10.917], [2.918, 3.38, 10.915], [8.785, 13.525, 10.917], [1.456, 0.852, 10.915], [7.317, 10.977, 10.917], [5.859, 13.545, 10.915], [7.322, 12.685, 9.487], [5.858, 10.146, 9.489], [8.789, 10.152, 9.494], [4.393, 7.609, 9.492], [7.327, 7.615, 9.491], [2.927, 5.074, 9.494], [5.862, 5.078, 9.488], [1.461, 2.539, 9.496], [4.395, 2.54, 9.487], [-0.003, 0.003, 9.496], [2.928, 0.001, 9.486], [4.395, 10.995, 8.089], [7.325, 5.92, 8.089], [5.86, 8.458, 8.089], [5.86, 3.383, 8.089], [4.395, 5.92, 8.089], [4.395, 0.846, 8.089], [2.93, 3.383, 8.089], [2.93, -1.692, 8.089], [1.465, 0.846, 8.089], [7.325, 10.995, 8.089], [5.86, 13.532, 8.089], [7.325, 12.686, 6.539], [5.86, 10.149, 6.539], [8.79, 10.149, 6.539], [4.395, 7.612, 6.539], [7.325, 7.612, 6.539], [2.93, 5.074, 6.539], [5.86, 5.074, 6.539], [1.465, 2.537, 6.539], [4.395, 2.537, 6.539], [0.0, -0.0, 6.539], [2.93, -0.0, 6.539], [4.396, 10.995, 5.5], [7.326, 5.921, 5.5], [5.861, 8.458, 5.5], [5.861, 3.384, 5.5], [4.396, 5.921, 5.5], [4.396, 0.846, 5.5], [2.931, 3.384, 5.5], [2.931, -1.691, 5.5], [1.466, 0.846, 5.5], [7.326, 10.995, 5.5], [5.861, 13.533, 5.5], [5.251, 1.734, 14.568], [6.572, 4.036, 14.562], [7.911, 6.349, 14.548], [9.246, 8.685, 14.529], [10.603, 11.036, 14.513], [11.969, 13.406, 14.507], [7.479, 0.552, 14.511], [8.838, 2.906, 14.526], [10.197, 5.234, 14.545], [7.137, 10.092, 14.561], [8.473, 12.39, 14.568], [9.793, 14.675, 14.569], [3.522, 1.243, 16.516], [4.872, 3.59, 16.519], [6.219, 5.931, 16.52], [7.564, 8.26, 16.529], [8.906, 10.574, 16.533], [10.244, 12.876, 16.539], [5.714, -0.047, 16.54], [7.039, 2.262, 16.534], [8.37, 4.58, 16.53], [9.712, 6.907, 16.52], [11.064, 9.244, 16.52], [12.422, 11.585, 16.516], [5.288, 1.764, 18.463], [6.63, 4.089, 18.463], [7.973, 6.415, 18.463], [9.316, 8.741, 18.463], [10.659, 11.067, 18.463], [12.002, 13.393, 18.463], [7.485, 0.495, 18.463], [8.828, 2.821, 18.463], [10.17, 5.147, 18.463], [7.119, 10.01, 18.463], [8.461, 12.336, 18.463], [9.804, 14.662, 18.463], [3.517, 1.235, 20.357], [4.86, 3.561, 20.357], [6.203, 5.887, 20.357], [7.546, 8.212, 20.357], [8.889, 10.538, 20.357], [10.232, 12.864, 20.357], [5.715, -0.034, 20.357], [7.058, 2.292, 20.357], [8.4, 4.618, 20.357], [9.743, 6.944, 20.357], [11.086, 9.27, 20.357], [12.429, 11.596, 20.357]]}, "work_of_adhesion_is_capped": "The calculated work to part is larger than the metal's own work of cohesion, so the work of adhesion is the latter. The work to part is the interface's, and a margin of under about 0.1 J/m² doesn't settle which would break first.", "notes_on_the_results": {"warnings": ["By PET-MAD's energies of known phases, these two would react, by 0.14 eV an atom. This is their contact before any new phase has grown."]}, "run_times": ["search of a film's placings with PET-MAD (114 atoms): 58 s on 16 vCPUs (Intel Xeon).", "r²SCAN+rVV10 relaxation of a slab, 5 runs (48 to 114 atoms): 43 to 481 s each on 16 vCPUs (AMD EPYC)."]}